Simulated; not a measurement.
{"formula": "SrZn2As2", "space_group": "Pnma", "property": "Bader charges", "method": {"name": "r²SCAN, with Bader's analysis of the density", "program": "our DFT code", "known_error": "In our tests on over 100 crystals, our DFT code's and VASP's mean charges of an element differed by 0.01 e in the median, and by about 0.3 e at most, in perchlorates, where our DFT code's match a calculation with all the electrons."}, "notes": ["A Bader charge is not an oxidation state: in a salt it's usually smaller, and in an alloy it also counts how the atoms share the space.", "Our own script averages the atoms' charges, and gives any maximum of the density on a bond between two like atoms of a non-metal or metalloid to those atoms."], "values": {"mean_charges_e": {"Sr": 1.47, "Zn": 0.48, "As": -1.22}, "mean_basin_volumes_Å3": {"Sr": 19.8, "Zn": 15.3, "As": 29.7}}, "structure": {"cell": {"a": 9.914, "b": 4.135, "c": 10.708}, "sites": [["Sr", "4c", 0.2497, 0.25, 0.1824], ["Zn", "4c", 0.4089, 0.25, 0.4508], ["Zn", "4c", 0.4459, 0.25, 0.8897], ["As", "4c", 0.0207, 0.25, 0.8319], ["As", "4c", 0.1599, 0.25, 0.4687]], "relaxed_in": "r²SCAN", "starting_structure": "a calculated one from the Alexandria database"}, "ground_state": {"method": "r²SCAN", "program": "our DFT code", "energy_above_hull_meV_per_atom": 29, "magnetic_order": "none"}, "notes_on_the_results": {"notes": ["The remaining notes are on the crystal's structure and ground state.", "The crystal lies 29 meV per atom above another structure of this formula, one from the Materials Project in space group P-3m1.", "At its size, the gap in r²SCAN is typically 20 to 40% too narrow, by our tests, and can be under half the real one."]}, "run_times": {"this_property": ["Our DFT code, r²SCAN single point with Bader charges (20 atoms, 84 k-points): 50 s on 4 vCPUs (AMD EPYC)."]}}